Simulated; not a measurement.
{"formula": "LaSiF", "space_group": "Cmcm", "property": "band gap", "method": {"name": "HSE06, without phonons or spin–orbit coupling", "program": "dft", "known_error": "In our tests HSE06 closed several narrow gaps, of up to 0.3 eV, and an optical one of 0.75 eV. A zero can also be false where the real crystal has a lower symmetry."}, "notes": ["The calculation keeps the crystal's symmetry, so it could miss a gap that needs orbitals or charges to order, or atoms to pair."], "caution": "The crystal's structure or ground state is in some doubt; see the notes after the results.", "structure": {"cell": {"a": 4.12, "b": 14.237, "c": 3.959}, "sites": [["La", "4c", 0, 0.1373, 0.25], ["Si", "4c", 0, 0.4553, 0.25], ["F", "4c", 0, 0.7453, 0.25]], "relaxed_in": "r²SCAN", "starting_structure": "a calculated one from the Alexandria database"}, "values": {"band_gap_eV": 0.0}, "ground_state": {"method": "r²SCAN", "program": "dft", "energy_above_hull_meV_per_atom": 0, "band_gap_eV": 0.0, "magnetic_order": "none"}, "notes_on_the_results": {"notes": ["The valence and conduction bands overlap, by at least 0.45 eV.", "The remaining notes are on the crystal's structure and ground state.", "The ground state's bands, in r²SCAN, touch or overlap only slightly, and that functional can close a real gap."]}, "run_times": {"this_property": ["HSE06 single point with band energies (6 atoms, 189 k-points, bands at 12 k-points): 18 s on 16 vCPUs (AMD EPYC)."]}}